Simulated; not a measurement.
{"formula": "Ca2Ni5Ga4", "space_group": "Fmmm", "property": "electric field gradients and quadrupole couplings", "method": {"name": "r²SCAN", "program": "our DFT code", "known_error": "In our tests on 74 crystals, 83 quadrupole couplings of various elements lay typically 10% from the measured ones, and within 25% four times in five, though small ones can be far off."}, "notes": ["The gradients are for atoms at rest. Vzz is the tensor's principal value of largest size. A coupling is the size of eQVzz/h, for the isotope's tabulated quadrupole moment Q (Stone, IAEA, INDC(NDS)-0833, 2021). A site's number counts its element's sites in the structure's order."], "caution": "Some of these results are doubtful; see the notes after them.", "values": {"sites": {"Ca": {"Vzz_1e21_V_per_m2": 1.75, "asymmetry": 0.94, "isotope": "43Ca", "quadrupole_coupling_size_MHz": 1.72, "highest_NQR_line_MHz": 0.334}, "Ni1": {"Vzz_1e21_V_per_m2": -0.92, "asymmetry": 0.81, "isotope": "61Ni", "quadrupole_coupling_size_MHz": 3.58, "highest_NQR_line_MHz": 1.98}, "Ni2": {"Vzz_1e21_V_per_m2": 1.74, "asymmetry": 0.28, "isotope": "61Ni", "quadrupole_coupling_size_MHz": 6.81, "highest_NQR_line_MHz": 3.45}, "Ni3": {"Vzz_1e21_V_per_m2": 0.68, "asymmetry": 0.85, "isotope": "61Ni", "quadrupole_coupling_size_MHz": 2.65, "highest_NQR_line_MHz": 1.48}, "Ga": {"Vzz_1e21_V_per_m2": -9.08, "asymmetry": 0.48, "Vzz_axis": "at 35° to its shortest bond (to Ni)", "isotope": "69Ga", "quadrupole_coupling_size_MHz": 37.5, "highest_NQR_line_MHz": 19.5}}}, "structure": {"cell": {"a": 5.308, "b": 9.195, "c": 14.418}, "sites": [["Ca", "8i", 0, 0, 0.3688], ["Ni", "4a", 0, 0, 0], ["Ni", "8e", 0.25, 0.25, 0], ["Ni", "8f", 0.25, 0.25, 0.25], ["Ga", "16m", 0, 0.162, 0.128]], "relaxed_in": "r²SCAN", "starting_structure": "a calculated one from the Alexandria database"}, "ground_state": {"method": "r²SCAN", "program": "our DFT code", "energy_above_hull_meV_per_atom": 46, "magnetic_order": "none"}, "notes_on_the_results": {"notes": ["By Löwdin's projections, Ga's p orbital along the axis of Vzz holds 0.94 electrons, and the two across it 0.80 each on average. These counts move charge from anions to cations, so they compare only between sites with like neighbours, and to about 0.03 electron. In our tests an imbalance of under 0.2 electron followed the gradient poorly.", "The gradient at Ni1, Ni2 and Ni3 is less sure than the known error says. In our repeats of gradients over 0.3 × 10²¹ V/m² that passed our other checks, our DFT code's and VASP's sizes differed by over a quarter at 17 of 48 sites of Ni and 12 of 44 of Ir, against 4% of all others.", "At Ca, Ni1, Ni2 and Ni3, a coarser mesh of k-points may change the gradient by up to a quarter, or by 0.04 × 10²¹ V/m² where it is small.", "Where the asymmetry is near 1, Vzz's sign and axis say little."]}, "run_times": {"this_property": ["Our DFT code, r²SCAN single point with electric field gradients, 2 runs (11 atoms): 16 s (600 k-points) and 22 s (1,152 k-points) on 16 vCPUs (AMD EPYC).", "Our DFT code, r²SCAN single point (11 atoms, 600 k-points): 19 s on 16 vCPUs (AMD EPYC).", "Together these used 15 vCPU-minutes."]}}